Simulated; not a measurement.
{"formula": "Cu2CoB2O6", "space_group": "P2_1/c", "property": "magnetic ordering temperature, exchange couplings and magnons", "method": {"name": "r²SCAN+U (U = 3 eV on Cu and 2.3 eV on Co) fit to collinear orders' energies, with a classical Monte Carlo", "program": "The DFT code and UppASD 6.0.2", "known_error": "On oxides and fluorides with a U it was mostly too low, and came within a quarter of the measured ordering temperature for 7 of 9 in our first test but only 1 of 11 in a second, where it gave 0.1 to 2 times the measured one, and it was far too high for a ferromagnetic iodide."}, "notes": ["These values belong to the calculated collinear order, which may well not be the real one, and another order would have others.", "The couplings are from the energies of collinear orders, with the relaxed crystal held. 85 runs were made, in cells of up to 88 atoms. The k-meshes have 12 to 24 points.", "Without a U, this fit gave KCuF₃ five times its measured temperature, so with spins on Cu its temperatures may be far too high.", "The model leaves out anisotropy, which can hold a collinear order against a small gain.", "The Curie–Weiss temperature is much rougher than an ordering temperature, and can have the wrong sign where couplings compete.", "A coupling's neighbours are the number of such pairs that an atom of its first site has, on average.", "With a U the couplings and magnons may still be too strong. Classical spins order too low, which can hide that in the temperature.", "An element's sites are numbered as they come in the structure.", "The remaining notes are on the crystal's structure and ground state.", "In our tests on ten oxides and oxychlorides of divalent Cu, the gap in r²SCAN with a U missed measured ones by 0.4 eV on average, and was from 1.0 too narrow to 0.4 too wide.", "r²SCAN+U can choose the wrong magnetic order, or give one to a crystal that really has none.", "Where Cu is beyond divalent, the gap and the moments can be false: r²SCAN with a U gave both to LaCuO₃, whose films are paramagnetic metals (Wang et al., arXiv:2504.07369, 2025)."], "structure": {"cell": {"a": 3.235, "b": 14.884, "c": 9.107, "beta": 93.31}, "sites": [["Cu", "4e", 0.1718, 0.2418, 0.1211], ["Cu", "4e", 0.1872, 0.0434, 0.6375], ["Co", "4e", 0.318, 0.6362, 0.626], ["B", "4e", 0.3117, 0.6521, 0.0952], ["B", "4e", 0.3657, 0.0807, 0.1647], ["O", "4e", 0.1658, 0.1558, 0.7384], ["O", "4e", 0.1933, 0.1169, 0.0377], ["O", "4e", 0.1803, 0.573, 0.0362], ["O", "4e", 0.2697, 0.7329, 0.0283], ["O", "4e", 0.4134, 0.5051, 0.7033], ["O", "4e", 0.4922, 0.1523, 0.2626]], "relaxed_in": "r²SCAN+U (U = 3 eV on Cu and 2.3 eV on Co)", "starting_structure": "a measured one from the Crystallography Open Database"}, "values": {"neel_temperature_K": null, "mean_field_temperature_K": null, "curie_weiss_temperature_K": 0.53, "model_keeps_the_order": false, "magnon_bandwidth_meV": null, "mean_spins_with_what_they_induce_μB": {"Cu1": 1.0, "Cu2": 1.0, "Co": 3.0}, "chief_couplings": [{"pair": "Cu2–Co", "distance_Å": 2.95, "neighbours": 1, "spins": "parallel", "J_meV": 3.7}, {"pair": "Cu2–Co", "distance_Å": 3.1, "neighbours": 1, "spins": "parallel", "J_meV": -0.47}, {"pair": "Cu2–Co", "distance_Å": 5.19, "neighbours": 1, "spins": "opposed", "J_meV": -0.2}, {"pair": "Cu2–Co", "distance_Å": 5.54, "neighbours": 1, "spins": "parallel", "J_meV": 0.13}, {"pair": "Cu2–Co", "distance_Å": 5.94, "neighbours": 1, "spins": "opposed", "J_meV": -0.28}, {"pair": "Cu2–Co", "distance_Å": 6.02, "neighbours": 1, "spins": "opposed", "J_meV": 0.1}, {"pair": "Cu2–Co", "distance_Å": 6.08, "neighbours": 1, "spins": "opposed", "J_meV": -1.7}, {"pair": "Cu2–Co", "distance_Å": 7.35, "neighbours": 1, "spins": "parallel", "J_meV": -0.04}, {"pair": "Cu2–Cu2", "distance_Å": 3.01, "neighbours": 1, "spins": "opposed", "J_meV": -10.2}, {"pair": "Cu2–Cu2", "distance_Å": 3.24, "neighbours": 2, "spins": "parallel", "J_meV": -0.22}, {"pair": "Cu2–Cu2", "distance_Å": 3.55, "neighbours": 1, "spins": "opposed", "J_meV": -0.09}, {"pair": "Cu1–Co", "distance_Å": 3.1, "neighbours": 1, "spins": "parallel", "J_meV": -0.46}, {"pair": "Cu1–Co", "distance_Å": 3.27, "neighbours": 1, "spins": "parallel", "J_meV": 0.6}, {"pair": "Cu1–Co", "distance_Å": 3.3, "neighbours": 1, "spins": "parallel", "J_meV": 1.2}, {"pair": "Cu1–Co", "distance_Å": 3.4, "neighbours": 1, "spins": "parallel", "J_meV": 1.1}, {"pair": "Cu1–Co", "distance_Å": 5.65, "neighbours": 1, "spins": "opposed", "J_meV": -0.7}, {"pair": "Cu1–Co", "distance_Å": 7.32, "neighbours": 1, "spins": "parallel", "J_meV": -0.1}, {"pair": "Cu1–Cu2", "distance_Å": 3.2, "neighbours": 1, "spins": "parallel", "J_meV": 4.3}, {"pair": "Cu1–Cu2", "distance_Å": 4.52, "neighbours": 1, "spins": "parallel", "J_meV": -0.15}, {"pair": "Cu1–Cu2", "distance_Å": 5.17, "neighbours": 1, "spins": "opposed", "J_meV": -0.9}, {"pair": "Cu1–Cu2", "distance_Å": 5.17, "neighbours": 1, "spins": "opposed", "J_meV": 0.4}, {"pair": "Cu1–Cu2", "distance_Å": 5.3, "neighbours": 1, "spins": "parallel", "J_meV": -0.06}, {"pair": "Cu1–Cu2", "distance_Å": 6.05, "neighbours": 1, "spins": "parallel", "J_meV": -0.6}, {"pair": "Cu1–Cu2", "distance_Å": 6.31, "neighbours": 1, "spins": "parallel", "J_meV": -2.2}, {"pair": "Cu1–Cu1", "distance_Å": 3.24, "neighbours": 2, "spins": "parallel", "J_meV": 0.15}, {"pair": "Cu1–Cu1", "distance_Å": 4.56, "neighbours": 2, "spins": "parallel", "J_meV": -0.12}, {"pair": "Cu1–Cu1", "distance_Å": 5.44, "neighbours": 2, "spins": "parallel", "J_meV": 0.17}, {"pair": "Co–Co", "distance_Å": 3.24, "neighbours": 2, "spins": "parallel", "J_meV": -0.16}, {"pair": "Co–Co", "distance_Å": 5.04, "neighbours": 1, "spins": "opposed", "J_meV": -0.19}, {"pair": "Co–Co", "distance_Å": 6.4, "neighbours": 2, "spins": "parallel", "J_meV": -0.14}]}, "ground_state": {"method": "r²SCAN+U", "program": "dft", "energy_above_hull_meV_per_atom": 33, "magnetic_order": "antiferromagnetic"}, "notes_on_the_results": {"notes": ["They are fitted to E = −Σ J e·e over pairs of unit vectors, so a positive J favours parallel spins. There are 47 couplings, out to 7.5 Å, which take in those of longer bonds. Of the couplings, 17 are too small to tell from none, and taken as none. The fit has no separate term for 29 bonds within that reach. The fit misses the energies by 0.05 meV per spin, where those energies span 11 meV per spin.", "All of one atom's couplings add up to: Cu1 +5.15, Cu2 +16.9, Co +7.87 meV. In such a sum each counts as positive where it favours this order. In the model, parallel spins lie 5.6 meV per spin above this order, with the structure held.", "Cooled in UppASD, the model ends in a spiral or canted state, 0.30 meV per spin below this order. That gain is 5.6% of the cooled state's energy. In that state the Cu2–Cu2 pairs at 3.01 Å that are opposed in this order have a mean cosine of −0.82, and the Cu1–Cu2 pairs at 6.31 Å that are parallel in this order have a mean cosine of −0.40.", "In a classical Monte Carlo (UppASD) the cooled state orders at 7.4 K, against 53 K in mean field. Since that state isn't the collinear order that was calculated, neither of its temperatures is given as a value.", "With the same couplings, quantum spins that all had one S would have mean-field and Curie–Weiss temperatures (S + 1)/S times as large as these classical ones. But the model's moments differ in size, and if the real spins do too, no such factor holds."]}, "run_times": {"this_property": ["r²SCAN+U single point, 85 runs (spin-polarised): from 24 s (44 atoms, 24 k-points) to 3.1 min (88 atoms, 12 k-points) on 16 vCPUs, summing to 1.7 h.", "UppASD, classical Heisenberg Monte Carlo temperature scan with the model's ground state (12 spins and 114 couplings per cell, supercells of some thousands of spins): 53 s on 16 vCPUs (AMD EPYC).", "Together these used 28 vCPU-hours."]}}